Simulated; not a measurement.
{"formula": "Y3ZnN", "space_group": "Cmcm", "property": "Bader charges", "method": {"name": "r²SCAN, with Bader's analysis of the density", "program": "our DFT code", "known_error": "In our tests on over 100 crystals, our DFT code's and VASP's mean charges of an element differed by 0.01 e in the median, and by about 0.3 e at most, in perchlorates, where our DFT code's match a calculation with all the electrons."}, "notes": ["Sites are numbered by element in the order of the structure's list, and are given only where an element's atoms differ by 0.05 e or more.", "A Bader charge is not an oxidation state: in a salt it's usually smaller, and in an alloy it also counts how the atoms share the space.", "Our own script averages the atoms' charges, and gives any maximum of the density on a bond between two like atoms of a non-metal or metalloid to those atoms.", "Electrons between the atoms, as in an electride, count as an atom's unless the density has a maximum there.", "The remaining notes are on the crystal's structure and ground state.", "r²SCAN can give a metal moments that are too large, or that the real one lacks, and can choose the wrong order."], "caution": "The crystal's structure or ground state is in some doubt; see the notes after the results.", "values": {"mean_charges_e": {"Y": 1.4, "Zn": -2.13, "N": -2.06}, "charges_of_unlike_sites_e": {"Y1": 1.19, "Y2": 1.5}, "mean_basin_volumes_Å3": {"Y": 18.5, "Zn": 34.7, "N": 16.9}}, "structure": {"cell": {"a": 3.582, "b": 12.548, "c": 9.542}, "sites": [["Y", "4c", 0, 0.0582, 0.25], ["Y", "8f", 0, 0.3759, 0.0556], ["Zn", "4c", 0, 0.7459, 0.25], ["N", "4a", 0, 0, 0]], "relaxed_in": "r²SCAN", "starting_structure": "a calculated one from the Alexandria database"}, "ground_state": {"method": "r²SCAN", "program": "our DFT code", "energy_above_hull_meV_per_atom": 71, "magnetic_order": "ferromagnetic", "kind_of_order_is_decided_in_this_method": false}, "notes_on_the_results": {"notes": ["The remaining notes are on the crystal's structure and ground state.", "The crystal lies 71 meV per atom above another structure of this formula, one from Alexandria in space group Pnma."]}, "run_times": {"this_property": ["Our DFT code, r²SCAN single point with Bader charges (10 atoms, 432 k-points, spin-polarised): 42 s on 16 vCPUs (AMD EPYC)."]}}